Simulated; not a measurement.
{"formula": "AgGaTe2", "space_group": "R3m", "property": "orbital make-up of the electronic states", "method": {"name": "r²SCAN+rVV10, with Löwdin's projections of the states", "program": "our DFT code", "known_error": "In our tests on 61 crystals, our DFT code and VASP agreed within 0.05 eV on a centre and 1 point on a share nine times in ten, but another choice of orbitals often changes a share by 10 to 60% of itself, and typically moves a centre by 0.1 eV, or by 0.3 for an early metal's d and 0.7 for a metal's p."}, "notes": ["Our DFT code projects the states on free atoms' orbitals, made orthogonal by Löwdin's method, and our own script averages over energy, so counts and shares are approximate.", "A shell's centre is the mean energy of the middle 80% of its filled states, over all its element's atoms, and its marks are the means around their 10% and 90% points. Its count includes its share of the bonds, so a formally empty shell has one too.", "Energies are from the Fermi level, and states are counted down to −12 eV, or −17 for Ga 4s, Ga 4p, Te 5s and Te 5p. A shell may have gaps between its marks, so its centre is a mean and needn't be a level. Weight in a distant band can pull a mark far out, and the centre too.", "Densities of states are of both spins, and are converged to about 5%, except beside narrow peaks and in dips. Those at the Fermi level are averaged over about 0.1 eV, so beside a steep edge they take in its tail.", "The rest of the states lies in shells that aren't named, such as most elements' outer s, or in no orbital, as between the atoms. Most metals' empty p shells aren't projected on, so their neighbours' counts and shares take in part of that weight.", "These states are calculated without spin–orbit coupling, which would split Te 5p.", "The remaining notes are on the crystal's structure and ground state.", "r²SCAN+rVV10 puts Cu's and Ag's filled d levels too high, so such a compound's gap is typically 0.6 to 1.1 eV too narrow, and can close."], "values": {"filled_shells": {"Ag 4d": {"electrons_per_atom": 9.8, "centre_eV": -4.47, "lower_mark_eV": -5.2, "upper_mark_eV": -2.7}, "Ga 4s": {"electrons_per_atom": 1.2, "centre_eV": -7.44, "lower_mark_eV": -12.4, "upper_mark_eV": -4.0}, "Ga 4p": {"electrons_per_atom": 1.8, "centre_eV": null, "lower_mark_eV": null, "upper_mark_eV": -2.3}, "Te 5s": {"electrons_per_atom": 1.7, "centre_eV": -11.92, "lower_mark_eV": -12.8, "upper_mark_eV": -7.8}, "Te 5p": {"electrons_per_atom": 4.4, "centre_eV": -3.32, "lower_mark_eV": -6.1, "upper_mark_eV": -1.0}}, "states_at_the_fermi_level_per_eV_per_atom": 0.18, "mean_states_per_eV_per_atom_in_ranges_from_the_fermi_level": {"−1.5 to 0 eV": 0.37, "−0.3 to 0 eV": 0.19, "0 to 0.3 eV": 0.21, "0 to 1.5 eV": 0.3}, "shares_at_the_fermi_level_percent": {"Te 5p": 63, "Ag 4d": 13, "Ga 4p": 9, "Ga 4s": 8, "Te 5s": 3, "the rest": 3}, "states_at_the_fermi_level_per_eV_per_atom_of_its_element": {"Ag 4d": 0.098, "Ga 4s": 0.06, "Ga 4p": 0.069, "Te 5s": 0.011, "Te 5p": 0.23}}, "structure": {"cell": {"a": 4.451, "c": 21.499}, "sites": [["Ag", "3a", 0, 0, 0], ["Ga", "3a", 0, 0, 0.4881], ["Te", "3a", 0, 0, 0.3703], ["Te", "3a", 0, 0, 0.8701]], "relaxed_in": "r²SCAN+rVV10", "starting_structure": "a calculated one from the Alexandria database"}, "ground_state": {"method": "r²SCAN+rVV10", "program": "our DFT code", "energy_above_hull_meV_per_atom": 106, "magnetic_order": "none"}, "notes_on_the_results": {"notes": ["Part of Ga 4p lies far down, among the s bands, which pull its lower mark down to −12.1 eV, and can pull its centre too, which comes out at −5.30 eV, so neither is given as a value.", "Within 1.5 eV of the Fermi level the density of states, per eV and atom and averaged over about 0.1 eV, is highest (0.63) at the lower end of that range. Within 1.5 eV of the Fermi level it is lowest (0.17) at −0.05 eV.", "The remaining notes are on the crystal's structure and ground state.", "The crystal lies 106 meV per atom above another structure of this formula, a measured one (COD 1509354) in space group I-42d.", "Spin–orbit coupling takes the ground state's density of states at the Fermi level from 0.18 to 0.14 per eV per atom."]}, "run_times": {"this_property": ["Our DFT code, r²SCAN+rVV10 single point with density of states (4 atoms, 9×9×9 k-mesh, 17×17×17 k-mesh for the density of states): 28 s on 16 vCPUs (AMD EPYC)."]}}